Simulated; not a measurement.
{"formula": "Ag2Mo2O7", "space_group": "P-1", "property": "electric field gradients and quadrupole couplings", "method": {"name": "r²SCAN", "program": "dft", "known_error": "In our tests on 74 crystals, 83 quadrupole couplings of various elements lay typically 10% from the measured ones, and within 25% four times in five, though small ones can be far off."}, "notes": ["The gradients are for atoms at rest. Vzz is the tensor's principal value of largest size. A coupling is the size of eQVzz/h, for the isotope's tabulated quadrupole moment Q (Stone, IAEA, INDC(NDS)-0833, 2021). A site's number counts its element's sites in the structure's order.", "The remaining notes are on the crystal's structure and ground state.", "r²SCAN puts Cu's and Ag's filled d levels too high, so such a compound's gap is typically 0.8 to 1.5 eV too narrow, and can close."], "caution": "Some of these results are doubtful; see the notes after them.", "structure": {"cell": {"a": 6.07, "b": 7.523, "c": 7.672, "alpha": 111.51, "beta": 92.5, "gamma": 113.14}, "sites": [["Ag", "2i", 0.2061, 0.2135, 0.2255], ["Ag", "2i", 0.2266, 0.7286, 0.5428], ["Mo", "2i", 0.2408, 0.7295, 0.0433], ["Mo", "2i", 0.3293, 0.3247, 0.7472], ["O", "2i", 0.075, 0.3789, 0.8928], ["O", "2i", 0.1388, 0.7502, 0.8383], ["O", "2i", 0.1669, 0.0537, 0.6667], ["O", "2i", 0.2501, 0.3902, 0.5647], ["O", "2i", 0.3571, 0.6409, 0.2682], ["O", "2i", 0.374, 0.9904, 0.2174], ["O", "2i", 0.4955, 0.3347, 0.0329]], "relaxed_in": "r²SCAN", "starting_structure": "a measured one from the Crystallography Open Database"}, "values": {"sites": {"Ag1": {"Vzz_1e21_V_per_m2": 7.31, "asymmetry": 0.75}, "Ag2": {"Vzz_1e21_V_per_m2": -8.04, "asymmetry": 0.35}, "Mo1": {"Vzz_1e21_V_per_m2": 5.95, "asymmetry": 0.57, "isotope": "95Mo", "quadrupole_coupling_size_MHz": 3.17, "highest_NQR_line_MHz": 0.899}, "Mo2": {"Vzz_1e21_V_per_m2": 9.51, "asymmetry": 0.45, "isotope": "95Mo", "quadrupole_coupling_size_MHz": 5.06, "highest_NQR_line_MHz": 1.46}, "O1": {"Vzz_1e21_V_per_m2": 6.06, "asymmetry": 0.42, "Vzz_axis": "at 15° to its shortest bond (to Mo)", "isotope": "17O", "quadrupole_coupling_size_MHz": 3.75, "highest_NQR_line_MHz": 1.09}, "O2": {"Vzz_1e21_V_per_m2": 3.1, "asymmetry": 0.9, "Vzz_axis": "at 88° to its shortest bond (to Mo)", "isotope": "17O", "quadrupole_coupling_size_MHz": 1.92, "highest_NQR_line_MHz": 0.515}, "O3": {"Vzz_1e21_V_per_m2": 2.77, "asymmetry": 0.36, "Vzz_axis": "at 65° to its shortest bond (to Mo)", "isotope": "17O", "quadrupole_coupling_size_MHz": 1.71, "highest_NQR_line_MHz": 0.501}, "O4": {"Vzz_1e21_V_per_m2": 2.21, "asymmetry": 0.8, "Vzz_axis": "at 76° to its shortest bond (to Mo)", "isotope": "17O", "quadrupole_coupling_size_MHz": 1.37, "highest_NQR_line_MHz": 0.373}, "O5": {"Vzz_1e21_V_per_m2": 3.57, "asymmetry": 0.79, "Vzz_axis": "at 43° to its shortest bond (to Mo)", "isotope": "17O", "quadrupole_coupling_size_MHz": 2.21, "highest_NQR_line_MHz": 0.604}, "O6": {"Vzz_1e21_V_per_m2": 2.77, "asymmetry": 0.99, "isotope": "17O", "quadrupole_coupling_size_MHz": 1.72, "highest_NQR_line_MHz": 0.455}, "O7": {"Vzz_1e21_V_per_m2": 2.85, "asymmetry": 0.85, "Vzz_axis": "at 16° to its shortest bond (to Mo)", "isotope": "17O", "quadrupole_coupling_size_MHz": 1.76, "highest_NQR_line_MHz": 0.477}}}, "ground_state": {"method": "r²SCAN", "program": "dft", "energy_above_hull_meV_per_atom": 0, "magnetic_order": "none"}, "notes_on_the_results": {"notes": ["By Löwdin's projections, O1's p orbital along the axis of Vzz holds 1.55 electrons, and the two across it 1.71 each on average; O2's p orbital along the axis of Vzz holds 1.56 electrons, and the two across it 1.61 each on average; O5's p orbital along the axis of Vzz holds 1.58 electrons, and the two across it 1.66 each on average. These counts move charge from anions to cations, so they compare only between sites with like neighbours, and to about 0.03 electron. In our tests an imbalance of under 0.2 electron followed the gradient poorly.", "Where the asymmetry is near 1, Vzz's sign and axis say little."]}, "run_times": {"this_property": ["r²SCAN single point with electric field gradients (22 atoms, 150 k-points): 15 s on 16 vCPUs (AMD EPYC).", "r²SCAN single point (22 atoms, 150 k-points): 26 s on 16 vCPUs (AMD EPYC).", "Together these used 11 vCPU-minutes."]}}